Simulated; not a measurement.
{"step": "AlClI* → AlI* + Cl*", "face": "Ni₂Al₃(10-11)", "about": "Part of a network of reactions for the thermal atomic layer deposition of Ni2Al3 on itself. The slab was cut from the crystal at rev-vdW-DF2's lattice (a = 4.023, c = 4.895 Å), and is 8.5 Å thick, with its lowest 56% of atoms held and Al outermost. In rev-vdW-DF2 it had the lowest surface energy of 27 endings of 9 low-index faces that aren't polar, each in its smallest cell, at chemical potentials midway between those of the film's equilibria with its two neighbouring solids. In rev-vdW-DF2's tests of this slab with Cl, CO and an adatom, a finer k-mesh than the energies' moved an energy of adsorption by up to 0.01 eV (0.9%), a wider cell (where the site was the same) by 0.01 eV (0.9%), and more held layers by 0.04 eV (2.9%), where the percentages are of those energies' mean size.", "method": "Plane-wave PAW DFT in our DFT code. rev-vdW-DF2 made the structures and vibrations, from starts that learned potentials proposed, and r²SCAN+rVV10, optB88-vdW and RPBE are single points on those structures. optB88-vdW is close kin to rev-vdW-DF2, so their agreement shows little, and RPBE has no dispersion, so it binds large fragments too weakly. A star marks what is adsorbed. Each fragment is alone in its cell on a clean face, where a film that grows is crowded and rough. Energies are electronic, with no zero-point energy unless they say so. The slab is Al60Ni30, with its lowest 50 atoms held, in a cell of 1.21 nm² by 25 Å, with a dipole correction. Its k-mesh is 2×2 shifted for structures and 3×3 for energies, which are extrapolated from a Gaussian smearing of 0.2 eV. Each energy had a search for lower electronic states. rev-vdW-DF2's also tested for a magnet, and the other methods have spin only where it found one. Wavenumbers are with the slab held still, so by the reduced mass the stretch of a bond to one of its atoms is too low, by up to about half where that atom is much the lighter. Reactants and products are each at their lowest found, and apart, from runs that aren't among those timed here. Atoms count as bonded within 1.22 times the sum of their covalent radii plus 0.1 Å, and hollows of different stacking aren't told apart.", "search": "The learned potential PET-MAD began 18 scans and 40 guesses with the bonds half made, and refined the lowest, which it also tried at 24 other places. Another learned potential climbed from 32 copies of the lowest tops. DFT tried 4 of the lowest paths, and a lower one may exist. Moves between sites and conformers are taken to be faster than the step. One calculator jumped between all these structures, which is the likely cause of any warning on its trajectory's energy.", "known_errors": ["Against 15 barriers of small molecules on Ru, Rh, Ir and NiAl, derived from measurements (three are those of functionals that match molecular beams, one of them RPBE), the mean absolute error was 0.41 eV (46% of the mean size) in rev-vdW-DF2, 0.50 (55%) in r²SCAN+rVV10, 0.35 (39%) in optB88-vdW and 0.16 (18%) in RPBE. On average rev-vdW-DF2 put the 7 from the gas 0.56 eV (77%) too low, the 5 splittings on the surface 0.29 eV (31%) too low and the 3 recombinations 0.28 eV (22%) too high. In rev-vdW-DF2, 29 differences between them of over 0.2 eV (0.87 on average) were 58% off, and 86% had the right sign. So rev-vdW-DF2 missed our pass mark (0.2 eV and 25%, with differences under 50% off and 85% right in sign). RPBE met it. Trends between faces are barely tested. No measured case had a halogen, a precursor or a large ligand, or was on Mo or a silicide.", "In all 26 whole reactions that were checked against tabulated enthalpies (of metal halides, carbonyls and RuO₄), all four methods put the way from the gaseous precursor to the film too far uphill, by a mean 1.6 to 1.9 eV a molecule (47% to 57% of the mean size). Their spread doesn't show this error, and how it's shared among the steps is unknown.", "A random 162 steps were searched again on PET-MAD alone, about three times as hard and from another seed. In rev-vdW-DF2 its top was over 0.1 eV lower (about 14% of a typical barrier) in 24, and that much higher in 11. Only 10 of the lower ones were converged saddles that lead to the products, and those were at most 0.5 eV lower.", "As a test of the program alone, VASP made r²SCAN+rVV10 single points on the same structures for 1099 steps of smaller fragments without spin. Its barriers differed from our DFT code's by a mean 0.004 eV (0.6% of their mean size), and by at most 0.03."], "outcome": "The top is a saddle that was converged on DFT's forces, with a negative curvature along its mode. DFT relaxations from its two sides gave the structures before and after it. Those could stop at 0.05 eV/Å, so either may be a shelf and no true minimum.", "top_above_the_reactants_eV": {"rev-vdW-DF2": 0.27, "r²SCAN+rVV10": 0.18, "optB88-vdW": 0.29, "RPBE": 0.28, "range": "0.11 eV, 43% of their mean size (0.11 eV without RPBE)"}, "reaction_energy_eV": {"rev-vdW-DF2": -0.41, "r²SCAN+rVV10": -0.53, "optB88-vdW": -0.38, "RPBE": -0.57, "range": "0.19 eV, 40% of their mean size (0.15 eV without RPBE)", "signs": "agree"}, "rates": {"about": "By transition-state theory, at kT/h over the highest in free energy of the top and the two sides, with no tunnelling, diffusion or count of equivalent paths. Where two fragments meet, a constant is per site, and is to be multiplied by both coverages. The adsorbate's atoms vibrate harmonically on a rigid slab, with imaginary modes and those under 50 cm⁻¹ raised to that, which understates the entropy of what is loosely bound.", "°C": [200, 300, 400], "forward": {"rev-vdW-DF2_zero_point_change_to_the_top_eV": -0.01, "rev-vdW-DF2_prefactor_over_the_top_at_300_°C_per_s": "1.5e+12", "log10_rate_constant_per_s": {"rev-vdW-DF2": [9.3, 9.8, 10.2], "r²SCAN+rVV10": [10.3, 10.6, 10.9], "optB88-vdW": [9.1, 9.6, 10.0], "RPBE": [9.3, 9.8, 10.1], "range": [1.2, 1.0, 0.9], "range_without_RPBE": [1.2, 1.0, 0.9]}}, "backward": {"rev-vdW-DF2_zero_point_change_to_the_top_eV": -0.01, "rev-vdW-DF2_prefactor_over_the_top_at_300_°C_per_s": "3.7e+12", "log10_rate_constant_per_s": {"rev-vdW-DF2": [5.3, 6.6, 7.5], "r²SCAN+rVV10": [5.1, 6.4, 7.3], "optB88-vdW": [5.5, 6.7, 7.6], "RPBE": [3.6, 5.2, 6.3], "range": [1.9, 1.5, 1.3], "range_without_RPBE": [0.4, 0.3, 0.3]}}}, "in_rev-vdW-DF2": {"apart": {"AlClI*": "Al to 2 Al; I to 1 Al", "AlI*": "Al to 4 Al", "Cl*": "Cl to 2 Al"}, "along_the_path": {"before": {"eV_against_the_top_on_the_structures_mesh": -0.09, "parting_Al1–Cl2_Å": 2.35, "bonded": "Al to 4 Al; Cl to 1 Al"}, "top": {"eV_against_the_top_on_the_structures_mesh": 0.0, "parting_Al1–Cl2_Å": 2.9, "bonded": "Al to 4 Al; Cl to 1 Al"}, "after": {"eV_against_the_top_on_the_structures_mesh": -0.41, "parting_Al1–Cl2_Å": 4.33, "bonded": "Al to 4 Al; Cl to 2 Al"}}, "at_the_top": {"bonds_to_the_slab_Å": {"Al1–Al(s)": [2.57, 2.67, 2.67, 2.78], "Cl2–Al(s)": [2.26]}, "own_bonds_Å": {"Al1–I3": 2.51}, "bader_charge_e": -0.79, "bader_charges_e": {"Al1": 0.75, "Cl2": -0.84, "I3": -0.7}, "work_function_eV": {"clean": 3.87, "with_it": 4.8}, "largest_move_of_a_slab_atom_Å": 0.36, "wavenumbers_cm-1": "41i 15 46 54 86 154 175 257 389", "structure_Å": "Al1 0.00 0.00 1.92; Cl2 1.46 2.46 2.35; I3 -0.23 -0.39 4.39; Al(s) 1.73 -0.83 0.07; Al(s) -1.55 1.13 0.07; Al(s) 1.12 1.88 0.20; Al(s) -0.96 -1.60 0.15"}}, "run_times": ["a search for a fragment's poses with the learned potential PET-MAD (93 atoms): 434 s on 16 vCPUs (Intel Xeon).", "a search for a step's saddles with the learned potential PET-MAD (93 atoms): 449 s on 16 vCPUs (Intel Xeon).", "rev-vdW-DF2 search for a saddle and its ends in our DFT code, with the learned potential PET-MAD choosing the steps, 2 runs (93 atoms): 498 to 994 s each on 16 vCPUs (Intel Xeon).", "rev-vdW-DF2 relaxation of a slab in our DFT code (90 atoms): 31 s on 16 vCPUs (AMD EPYC).", "rev-vdW-DF2 single point on a slab in our DFT code, with a search for lower electronic states, 3 runs (90 to 93 atoms): 43 to 650 s each on 16 vCPUs (Intel Xeon).", "r²SCAN+rVV10 single point on a slab in our DFT code, with a search for lower electronic states, 2 runs (90 to 93 atoms): 135 to 179 s each on 16 vCPUs (AMD EPYC).", "optB88-vdW single point on a slab in our DFT code, with a search for lower electronic states, 2 runs (90 to 93 atoms): 32 to 43 s each on 16 vCPUs (AMD EPYC).", "RPBE single point on a slab in our DFT code, with a search for lower electronic states, 2 runs (90 to 93 atoms): 42 to 45 s each on 16 vCPUs (AMD EPYC).", "searches for saddles and their ends with a learned potential, and not DFT (93 atoms): 21 s on one shared H100.", "rev-vdW-DF2 force constants of an adsorbate by finite differences in our DFT code (93 atoms): 220 s on 16 vCPUs (AMD EPYC)."]}